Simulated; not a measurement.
{"formula": "CoSbP", "space_group": "P2_1/c", "property": "elastic stiffness", "method": {"name": "r²SCAN, from the stresses under strains of about 1% with the atoms relaxed, at 0 K", "program": "dft", "known_error": "In our tests of r²SCAN on semiconductors and insulators without moments, the bulk modulus was typically 6% from the measured one (167 crystals), and the shear modulus 4%, mostly too high (57)."}, "notes": ["The constants are the independent ones, in Voigt's notation, with x along a and y in the plane of a and b.", "The first three moduli are a polycrystal's, as Hill's means of Reuss's and Voigt's bounds, and they give the sound speeds and the Debye temperature. The hydrostatic bulk modulus is a single crystal's, in the limit of zero pressure. The minimum conductivity is Cahill's estimate of what vibrations alone would carry in the same solid fully disordered, at high temperature, and isn't the crystal's.", "An elastically stable crystal can still have unstable vibrations.", "The values leave out spin–orbit coupling.", "The remaining notes are on the crystal's structure and ground state.", "r²SCAN puts the magnetic metals Cr, Fe and Co too low in energy beside many of their compounds, so one that has been made can seem unstable, most of all where that element is among its competing phases."], "caution": "The crystal's structure or ground state is in some doubt; see the notes after the results.", "structure": {"cell": {"a": 6.02, "b": 5.94, "c": 6.021, "beta": 114.91}, "sites": [["Co", "4e", 0.2014, 0.0183, 0.2026], ["Sb", "4e", 0.3442, 0.6271, 0.1401], ["P", "4e", 0.1443, 0.1419, 0.8342]], "relaxed_in": "r²SCAN", "starting_structure": "a calculated one from the Alexandria database"}, "values": {"bulk_modulus_GPa": 136, "shear_modulus_GPa": 103, "young_modulus_GPa": 248, "poisson_ratio": 0.2, "elastically_stable": true, "elastic_constants_GPa": {"C11": 284, "C12": 55.7, "C13": 65.7, "C22": 326, "C23": 50.7, "C33": 283, "C44": 95.5, "C55": 85.0, "C66": 122, "C15": 16.2, "C25": -15.8, "C35": -37.8, "C46": -29.6}, "density_g_per_cm3": 7.2, "hydrostatic_bulk_modulus_GPa": 135, "bulk_modulus_bounds_GPa": [135, 137], "shear_modulus_bounds_GPa": [98.4, 108], "universal_anisotropy_index": 0.53, "bulk_over_shear_modulus": 1.32, "young_moduli_along_x_y_z_GPa": [254, 307, 245], "linear_compressibilities_along_x_y_z_per_TPa": [2.37, 2.3, 2.72], "longitudinal_sound_speed_km_per_s": 6.17, "transverse_sound_speed_km_per_s": 3.79, "mean_sound_speed_km_per_s": 4.18, "debye_temperature_K": 491, "minimum_lattice_thermal_conductivity_W_per_m_K": 1.2}, "ground_state": {"method": "r²SCAN", "program": "dft", "energy_above_hull_meV_per_atom": 34, "magnetic_order": "none"}, "notes_on_the_results": {"notes": ["The remaining notes are on the crystal's structure and ground state.", "In r²SCAN, a gap as narrow as this crystal's is often half the real one, or less."]}, "run_times": {"this_property": ["r²SCAN relaxation in a fixed cell for the elastic constants, 8 runs (12 atoms, 1,452 k-points): from 3.0 min to 6.8 min (both of those: 5 steps) on 16 vCPUs (AMD EPYC), summing to 37 min."]}}